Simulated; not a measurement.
{"step": "Ta(NH3)Cp(CO)4* → Ta(NH3)Cp(CO)3* + CO*", "abbreviations": {"Cp": "cyclopentadienyl, C5H5"}, "face": "ε-TaN(10-11)", "about": "Part of a network of reactions for the thermal atomic layer deposition of TaN on itself. The slab was cut from the crystal at rev-vdW-DF2's lattice (a = 5.210, c = 2.913 Å), and is 9.2 Å thick, with its lowest 58% of atoms held and N outermost. In rev-vdW-DF2 it had the lowest surface energy of 12 endings with the film's own formula, of 4 low-index faces that aren't polar, each in its smallest cell. In rev-vdW-DF2's tests of this slab with Cl, CO and an adatom, a finer k-mesh than the energies' moved an energy of adsorption by up to 0.02 eV (0.7%), a wider cell (where the site was the same) by 0.006 eV (0.3%), and more held layers by 0.03 eV (1.1%), where the percentages are of those energies' mean size. Vibrations are taken on a rigid slab, so by the reduced mass the stretch of a bond to one of its N, other than H's, can be a quarter or more too low. The film is taken to be this form of the crystal, though it may grow in another, or be amorphous.", "method": "Plane-wave PAW DFT in our DFT code. rev-vdW-DF2 made the structures and vibrations, from starts that learned potentials proposed, and r²SCAN+rVV10, optB88-vdW and RPBE are single points on those structures. optB88-vdW is close kin to rev-vdW-DF2, so their agreement shows little, and RPBE has no dispersion, so it binds large fragments too weakly. A star marks what is adsorbed. Each fragment is alone in its cell on a clean face, where a film that grows is crowded and rough. Energies are electronic, with no zero-point energy unless they say so. The slab is Ta84N84, with its lowest 98 atoms held, in a cell of 1.96 nm² by 27.5 Å, with a dipole correction. Its k-mesh is 2×2 shifted for structures and 2×2 shifted for energies, which are extrapolated from a Gaussian smearing of 0.2 eV. Each energy had a search for lower electronic states. rev-vdW-DF2's also tested for a magnet, and the other methods have spin only where it found one. Wavenumbers are with the slab held still, so by the reduced mass the stretch of a bond to one of its atoms is too low, by up to about half where that atom is much the lighter. Reactants and products are each at their lowest found, and apart, from runs that aren't among those timed here. Atoms count as bonded within 1.22 times the sum of their covalent radii plus 0.1 Å, and hollows of different stacking aren't told apart.", "search": "The learned potential PET-MAD began 18 scans and 40 guesses with the bonds half made, and refined the lowest, which it also tried at 24 other places. Another learned potential climbed from 32 copies of the lowest tops. DFT tried 2 of the lowest paths, and a lower one may exist. Moves between sites and conformers are taken to be faster than the step. One calculator jumped between all these structures, which is the likely cause of any warning on its trajectory's energy.", "known_errors": ["Against 15 barriers of small molecules on Ru, Rh, Ir and NiAl, derived from measurements (three are those of functionals that match molecular beams, one of them RPBE), the mean absolute error was 0.41 eV (46% of the mean size) in rev-vdW-DF2, 0.50 (55%) in r²SCAN+rVV10, 0.35 (39%) in optB88-vdW and 0.16 (18%) in RPBE. On average rev-vdW-DF2 put the 7 from the gas 0.56 eV (77%) too low, the 5 splittings on the surface 0.29 eV (31%) too low and the 3 recombinations 0.28 eV (22%) too high. In rev-vdW-DF2, 29 differences between them of over 0.2 eV (0.87 on average) were 58% off, and 86% had the right sign. So rev-vdW-DF2 missed our pass mark (0.2 eV and 25%, with differences under 50% off and 85% right in sign). RPBE met it. Trends between faces are barely tested. No measured case had a halogen, a precursor or a large ligand, or was on Mo or a silicide.", "In all 26 whole reactions that were checked against tabulated enthalpies (of metal halides, carbonyls and RuO₄), all four methods put the way from the gaseous precursor to the film too far uphill, by a mean 1.6 to 1.9 eV a molecule (47% to 57% of the mean size). Their spread doesn't show this error, and how it's shared among the steps is unknown.", "A random 162 steps were searched again on PET-MAD alone, about three times as hard and from another seed. In rev-vdW-DF2 its top was over 0.1 eV lower (about 14% of a typical barrier) in 24, and that much higher in 11. Only 10 of the lower ones were converged saddles that lead to the products, and those were at most 0.5 eV lower.", "As a test of the program alone, VASP made r²SCAN+rVV10 single points on the same structures for 1099 steps of smaller fragments without spin. Its barriers differed from our DFT code's by a mean 0.004 eV (0.6% of their mean size), and by at most 0.03."], "outcome": "The top is a saddle that was converged on DFT's forces, with a negative curvature along its mode. DFT relaxations from its two sides gave the structures before and after it. Those could stop at 0.05 eV/Å, so either may be a shelf and no true minimum.", "top_above_the_reactants_eV": {"rev-vdW-DF2": 0.14, "r²SCAN+rVV10": 0.16, "optB88-vdW": 0.14, "RPBE": 0.17, "range": "0.03 eV, 20% of their mean size (0.02 eV without RPBE)"}, "reaction_energy_eV": {"rev-vdW-DF2": -2.01, "r²SCAN+rVV10": -2.19, "optB88-vdW": -1.72, "RPBE": -0.99, "range": "1.20 eV, 69% of their mean size (0.47 eV without RPBE)", "signs": "agree"}, "rates": {"about": "By transition-state theory, at kT/h over the highest in free energy of the top and the two sides, with no tunnelling, diffusion or count of equivalent paths. Where two fragments meet, a constant is per site, and is to be multiplied by both coverages. The adsorbate's atoms vibrate harmonically on a rigid slab, with imaginary modes and those under 50 cm⁻¹ raised to that, which understates the entropy of what is loosely bound.", "°C": [200, 300, 400], "forward": {"rev-vdW-DF2_zero_point_change_to_the_top_eV": -0.01, "rev-vdW-DF2_prefactor_over_the_top_at_300_°C_per_s": "3.4e+12", "log10_rate_constant_per_s": {"rev-vdW-DF2": [11.2, 11.4, 11.6], "r²SCAN+rVV10": [10.9, 11.2, 11.4], "optB88-vdW": [11.2, 11.5, 11.6], "RPBE": [10.9, 11.2, 11.4], "range": [0.3, 0.3, 0.2], "range_without_RPBE": [0.3, 0.3, 0.2]}}, "backward": {"rev-vdW-DF2_zero_point_change_to_the_top_eV": -0.04, "rev-vdW-DF2_prefactor_over_the_top_at_300_°C_per_s": "8.5e+15", "log10_rate_constant_per_s": {"rev-vdW-DF2": [-6.8, -2.7, 0.2], "r²SCAN+rVV10": [-8.9, -4.4, -1.2], "optB88-vdW": [-3.6, 0.0, 2.5], "RPBE": [3.8, 6.1, 7.7], "range": [12.7, 10.5, 8.9], "range_without_RPBE": [5.3, 4.4, 3.7]}}}, "in_rev-vdW-DF2": {"apart": {"Ta(NH3)Cp(CO)4*": "Ta to 1 N and 3 Ta; C to 3 Ta (×2); O to 2 Ta (×2); O to 1 Ta; C to 2 Ta", "Ta(NH3)Cp(CO)3*": "Ta to 2 N and 4 Ta; C to 2 Ta (×4); C to 1 N and 2 Ta; C to 1 Ta (×2); O to 2 Ta; O to 1 Ta (×2); C to 1 N and 1 Ta", "CO*": "C to 3 Ta; O to 2 Ta"}, "along_the_path": {"before": {"eV_against_the_top_on_the_structures_mesh": -0.14, "parting_Ta1–C18_Å": 2.41, "bonded": "Ta to 1 N and 3 Ta; C to 3 Ta (×2); O to 2 Ta (×2); O to 1 Ta; C to 2 Ta"}, "top": {"eV_against_the_top_on_the_structures_mesh": 0.0, "parting_Ta1–C18_Å": 2.95, "bonded": "Ta to 1 N and 3 Ta; C to 3 Ta; O to 2 Ta (×2); C to 2 Ta (×2); O to 1 Ta"}, "after": {"eV_against_the_top_on_the_structures_mesh": -0.34, "parting_Ta1–C18_Å": 3.92, "bonded": "Ta to 1 N and 3 Ta; C to 3 Ta (×2); O to 2 Ta (×2); C to 2 Ta; O to 1 Ta"}}, "at_the_top": {"bonds_to_the_slab_Å": {"Ta1–N(s)": [2.13], "Ta1–Ta(s)": [2.85, 2.97, 3.2], "C12–Ta(s)": [2.2, 2.4, 2.4], "O13–Ta(s)": [2.18, 2.26], "C16–Ta(s)": [2.22, 2.25], "O17–Ta(s)": [2.03], "C18–Ta(s)": [2.15, 2.37], "O19–Ta(s)": [2.1, 2.17]}, "own_bonds_Å": {"Ta1–C2": 2.36, "C2–C4": 1.47, "C4–C6": 1.38, "C6–C8": 1.44, "C2–C10": 1.46, "C8–C10": 1.38, "Ta1–C12": 2.38, "C12–O13": 1.42, "Ta1–C14": 2.19, "C14–O15": 1.15, "Ta1–C16": 2.15, "C16–O17": 1.36, "C18–O19": 1.37, "Ta1–N20": 2.27}, "bader_charge_e": -3.09, "bader_charges_e": {"Ta1": 1.94, "C2": -0.29, "C4": -0.07, "C6": -0.05, "C8": -0.08, "C10": -0.09, "C12": -0.45, "O13": -1.11, "C14": 0.83, "O15": -1.09, "C16": -0.39, "O17": -1.09, "C18": -0.28, "O19": -1.14, "N20": -1.1}, "work_function_eV": {"clean": 4.27, "with_it": 4.48}, "d_band_centre_of_the_bonded_atoms_when_clean_eV": 0.94, "largest_move_of_a_slab_atom_Å": 0.18, "wavenumbers_cm-1": "196i 43 53 63 66 89 103 118 134 141 142 158 166 192 216 276 281 293 313 332 349 364 371 386 403 411 430 459 484 493 518 568 581 588 624 647 655 734 746 788 818 822 865 878 892 972 977 998 1037 1064 1087 1106 1174 1231 1289 1373 1396 1488 1567 1569 1979 3017 3097 3112 3126 3133 3282 3386 3443", "structure_Å": "Ta1 0.00 0.00 1.27; C2 -1.44 1.05 2.83; H3 -2.25 1.31 2.13; C4 -0.71 2.11 3.53; H5 -0.39 3.04 3.08; C6 -0.48 1.70 4.83; H7 0.09 2.25 5.58; C8 -1.10 0.42 5.02; H9 -1.11 -0.14 5.96; C10 -1.70 0.04 3.84; H11 -2.32 -0.85 3.68; C12 0.05 2.20 0.36; O13 -0.10 3.58 0.64; C14 1.53 0.98 2.50; O15 2.39 1.45 3.09; C16 -1.82 -0.98 0.70; O17 -2.97 -1.33 1.32; C18 2.78 -0.81 0.73; O19 3.61 0.28 0.62; N20 0.39 -1.70 2.72; H21 -0.20 -2.50 2.50; H22 0.19 -1.40 3.68; H23 1.37 -1.99 2.63; Ta(s) -0.96 -1.83 -1.17; Ta(s) -1.55 1.33 -0.88; N(s) 0.08 -0.01 -0.86; Ta(s) 1.99 1.07 -0.47; Ta(s) 1.09 3.72 -1.18; Ta(s) -1.66 4.73 -0.52; Ta(s) -3.72 -0.78 -0.49; Ta(s) 2.27 -2.28 -0.76; Ta(s) 4.73 0.02 -1.22"}}, "notes": ["Whatever has over nine atoms other than H is in a wider cell than the rest. Each energy is taken against its own cell's clean slab."], "run_times": ["a search for a fragment's poses with the learned potential PET-MAD (191 atoms): 2,284 s on 16 vCPUs (AMD EPYC).", "a search for a step's saddles with the learned potential PET-MAD (191 atoms): 4,383 s on 16 vCPUs (Intel Xeon).", "rev-vdW-DF2 search for a saddle and its ends in our DFT code, with the learned potential PET-MAD choosing the steps, 2 runs (191 atoms): 5,091 to 38,642 s each on 16 vCPUs (Intel Xeon).", "rev-vdW-DF2 relaxation of a slab in our DFT code (168 atoms): 202 s on 16 vCPUs (Intel Xeon).", "a run of our DFT code that needed more memory, 2 runs (168 to 191 atoms): 312 to 1,272 s each on 16 vCPUs (AMD EPYC, Intel Xeon).", "rev-vdW-DF2 single point on a slab in our DFT code, with a search for lower electronic states, 2 runs (168 to 191 atoms): 698 to 890 s each on 32 vCPUs (AMD EPYC).", "r²SCAN+rVV10 single point on a slab in our DFT code, with a search for lower electronic states, 2 runs (168 to 191 atoms): 521 to 1,000 s each on 16 vCPUs (AMD EPYC, Intel Xeon).", "optB88-vdW single point on a slab in our DFT code, with a search for lower electronic states, 2 runs (168 to 191 atoms): 211 to 496 s each on 16 vCPUs (AMD EPYC, Intel Xeon).", "RPBE single point on a slab in our DFT code, with a search for lower electronic states, 2 runs (168 to 191 atoms): 154 to 431 s each on 16 vCPUs (AMD EPYC, Intel Xeon).", "rev-vdW-DF2 single point on a slab in our DFT code, with a search for lower electronic states (168 atoms): 192 s on 16 vCPUs (AMD EPYC).", "searches for saddles and their ends with a learned potential, and not DFT (191 atoms): 56 s on one shared H100.", "rev-vdW-DF2 force constants of an adsorbate by finite differences in our DFT code, 4 runs (191 atoms): 2,892 to 4,805 s each on 16 vCPUs (AMD EPYC, Intel Xeon)."]}